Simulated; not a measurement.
{"formula": "Rb3Sb2Br9", "space_group": "P-3m1", "property": "an insulator's optical gap, which is its quasiparticle gap less the exciton's binding", "method": {"name": "G₀W₀ with the Wannier–Mott model, starting from the crystal as relaxed in r²SCAN+rVV10", "program": "dft", "as_run": ["Optical gap by G₀W₀, with the Wannier–Mott model in place of the Bethe–Salpeter equation, in the DFT code, from r²SCAN's states on its structure from r²SCAN+rVV10. Spin–orbit coupling, phonons and the ions' screening are left out."], "by_quantity": ["optical gap: G₀W₀ and the Wannier–Mott model, for the lowest exciton, which may be dark or indirect; with the binding by the Wannier–Mott model"], "in_general": "The lowest singlet exciton's binding energy is taken off G₀W₀'s gap from r²SCAN, which copper can make 1 eV too low. Spin–orbit coupling, phonons and the ions' screening are left out. The result missed 45 measured optical gaps above 3 eV by 0.4 eV on average, against HSE06's 0.8. It was 0.3 eV too high in d⁰ and f⁰ oxides under 5 eV, probably partly because our basis is incomplete, and averaged 0.3 too low above 5 eV. The DFT code calculates the quasiparticle levels and solves the equation. Our own scripts extrapolate both in k-points and basis, subtract the binding from the gap, and use the Wannier–Mott formula for an exciton that is too wide.", "caveats": ["No parameter was fitted to measurement, but r²SCAN is G₀W₀'s usual start here because it came nearest to measured gaps in tests, which may have included this crystal."]}, "notes": ["Optical gap by G₀W₀, with the Wannier–Mott model in place of the Bethe–Salpeter equation, in the DFT code, from r²SCAN's states on its structure from r²SCAN+rVV10. Spin–orbit coupling, phonons and the ions' screening are left out."], "caution": "Some of these results are doubtful; see the notes after them.", "structure": {"cell": {"a": 7.736, "c": 9.597}, "sites": [["Rb", "1a", 0, 0, 0], ["Rb", "2d", "1/3", "2/3", 0.3329], ["Sb", "2d", "1/3", "2/3", 0.8072], ["Br", "3e", 0.5, 0, 0], ["Br", "6i", 0.1658, 0.8342, 0.6582]], "relaxed_in": "r²SCAN+rVV10", "starting_structure": "a calculated one from the Materials Project"}, "values": {"optical_gap_by_G₀W₀_and_the_Wannier–Mott_model_in_eV": "2.94 (with the binding by the Wannier–Mott model)", "energy_of_the_lowest_direct_exciton_by_G₀W₀_and_the_Wannier–Mott_model_in_eV": 2.94, "excess_of_the_least_direct_gap_over_the_band_gap_by_G₀W₀_before_the_exciton_in_eV": 0, "binding_energy_of_the_exciton_that_the_optical_gap_counts_in_eV": "0.19 (by the Wannier–Mott model)", "band_gap_by_G₀W₀_before_the_exciton_in_eV": 3.13, "is_found_to_have_a_dark_or_weak_lowest_exciton_with_no_bright_line_within_0.4_eV_(counted_as_no_if_its_brightness_isn't_calculated)": false}, "notes_on_the_results": {"notes": ["Band gap by G₀W₀: 3.13 eV, direct, at Γ. Other k-points, in another valley or along a flat band, lie so near an edge in energy that whether the gap is direct is too close to tell. Taken at face value, the conduction band is 0.02 eV higher at a point near k = (0, 0.26, 0.35) than at Γ. Here k is in the reciprocal axes of the conventional cell.", "The exciton is too wide for the equation's k-meshes, so its binding there isn't settled. The Wannier–Mott model stands in, with r²SCAN's masses and an electronic permittivity of 4.26 by perturbation theory. It gives a binding energy of 0.19 eV. The exciton's brightness isn't calculated.", "Optical gap: 2.94 eV, with a numerical error of about 0.11 eV.", "Spin–orbit coupling narrows r²SCAN's gap by 0.12 eV, which isn't included."], "on_the_method": {"caveats": ["The exciton is too wide for the equation's k-meshes, so its binding there isn't settled. The Wannier–Mott model stands in, with r²SCAN's masses and an electronic permittivity of 4.26 by perturbation theory. It gives a binding energy of 0.19 eV."], "uncertainty_of_the_calculation": {"optical gap": "0.11 eV"}}}, "run_times": {"this_calculation": ["G₀W₀@r²SCAN quasiparticle energies with their ground state, 3 runs (14 atoms): from 18 s (1 k-point, 1,189 bands, 100 eV screening cutoff) to 51 s (9 k-points, 1,189 bands, 100 eV screening cutoff) on 4 vCPUs (Intel Xeon), summing to 1.9 min.", "G₀W₀@r²SCAN quasiparticle energies with their ground state, 2 runs (14 atoms): 18 s (18 k-points, 1,189 bands, 100 eV screening cutoff) and 18 s (1 k-point, 2,505 bands, 165 eV screening cutoff) on 16 vCPUs (AMD EPYC).", "G₀W₀@r²SCAN quasiparticle energies with their ground state (14 atoms, 1 k-point, 4,846 bands, 260 eV screening cutoff): 50 s on 60 vCPUs (AMD EPYC).", "r²SCAN+rVV10 single point with band energies (14 atoms, 18 k-points, bands at 5 k-points): 8 s on 4 vCPUs (Intel Xeon).", "r²SCAN single point, 2 runs (14 atoms): 11 s (18 k-points) and 17 s (100 k-points) on 4 vCPUs (Intel Xeon).", "r²SCAN single point with band energies, 2 runs (14 atoms): 6 s (18 k-points, bands at 44 k-points) and 9 s (100 k-points, bands at 53 k-points) on 16 vCPUs (AMD EPYC).", "r²SCAN single point with band energies, 4 runs (14 atoms): from 9 s (18 k-points, bands at 2 k-points) to 17 s (18 k-points, bands at 16 k-points) on 4 vCPUs (Intel Xeon), summing to 55 s.", "r²SCAN DFPT permittivity and Born charges with their ground state (14 atoms, 4×4×4 k-mesh, 4×4×4 k-mesh for the field's response in a reduced basis, 384-point k-mesh for the sum of the electric susceptibility): 99 s on 16 vCPUs (AMD EPYC).", "BSE@r²SCAN singlet and triplet excitons with their ground state and RPA screening, 4 runs (14 atoms, 4 valence and 3 conduction bands, 399 empty bands in the screening, 50 eV screening cutoff): from 22 s (18 k-points) to 3.6 min (100 k-points) on 16 vCPUs (AMD EPYC), summing to 5.4 min.", "r²SCAN+SOC single point with band energies (14 atoms, 18 k-points, with a search for the band edges over many further k-points): 10 s on 16 vCPUs (AMD EPYC).", "Together these used 3.2 vCPU-hours."]}}